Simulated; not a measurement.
{"formula": "CaV5O7", "space_group": "P2_1/c", "property": "relaxed structure and formation energy", "method": {"name": "r²SCAN+U (U = 1 eV on V)", "program": "dft", "known_error": "On oxides and halides with a U in our tests, it missed measured formation enthalpies by 0.03 eV per atom and volumes by 1% on average. Its competing phases and elements may have used any of our builds. Put on one zero, their energies agreed within 0.13 meV per atom in nine of ten, but about one magnetic run in fifty ended in another state."}, "notes": ["A learned potential took the relaxation's first steps, and DFT finished it. No distortion of lower symmetry was looked for, except any that an order of spins or orbitals brings, so the crystal may be unstable against one.", "The hull is built from a list of measured and predicted phases of these elements, in the same method. Most of those were relaxed by a learned potential and then loosely by DFT, which in a few left the potential's cell as it was.", "The energies of the metals with a U, and of O₂, F₂ and Cl₂, each have a shift that is fitted to measured formation enthalpies.", "A label such as V1 counts that element's sites, in the structure's order.", "The formation energy is relative to fcc Ca, V's fitted energy and O₂'s fitted energy.", "In our tests on oxides, the gap in r²SCAN with a U missed measured ones by 0.5 eV on average, and was about as often too wide as too narrow.", "r²SCAN+U can choose the wrong magnetic order, or give one to a crystal that really has none.", "With a U, an order of the d orbitals can distort a crystal far more than it really does."], "caution": "Some of these results are doubtful; see the notes after them.", "structure": {"cell": {"a": 5.256, "b": 17.794, "c": 6.066, "beta": 107.5}, "sites": [["Ca", "4e", 0.0778, 0.2497, 0.14], ["V", "4e", 0.041, 0.0739, 0.3832], ["V", "4e", 0.047, 0.0735, 0.8862], ["V", "4e", 0.4179, 0.6484, 0.4828], ["V", "4e", 0.4233, 0.6526, 0.9841], ["V", "4e", 0.4991, 0.001, 0.7495], ["O", "4e", 0.1591, 0.6725, 0.1683], ["O", "4e", 0.16, 0.6711, 0.6745], ["O", "4e", 0.2337, 0.5373, 0.4342], ["O", "4e", 0.2338, 0.5378, 0.934], ["O", "4e", 0.32, 0.109, 0.7029], ["O", "4e", 0.3244, 0.1081, 0.2105], ["O", "4e", 0.4237, 0.2499, 0.9817]], "relaxed_in": "r²SCAN+U (U = 1 eV on V)", "before_relaxation": {"source": "a calculated one from the Materials Project", "space_group": "Cm", "cell": {"a": 10.236, "b": 3.096, "c": 18.18, "beta": 90.14}, "sites": [["Ca", "2a", 0, 0, 0], ["Ca", "2a", 0.4249, 0, 0.5006], ["V", "2a", 0.2109, 0, 0.2492], ["V", "2a", 0.2116, 0, 0.7506], ["V", "2a", 0.4839, 0, 0.8264], ["V", "2a", 0.4861, 0, 0.1744], ["V", "2a", 0.6726, 0, 0.3988], ["V", "2a", 0.6765, 0, 0.5981], ["V", "2a", 0.747, 0, 0.9029], ["V", "2a", 0.7514, 0, 0.1031], ["V", "2a", 0.9383, 0, 0.3264], ["V", "2a", 0.9397, 0, 0.675], ["O", "2a", 0.0441, 0, 0.4238], ["O", "2a", 0.0487, 0, 0.5792], ["O", "2a", 0.1094, 0, 0.1439], ["O", "2a", 0.1237, 0, 0.8583], ["O", "2a", 0.2995, 0, 0.3582], ["O", "2a", 0.2999, 0, 0.6426], ["O", "2a", 0.3752, 0, 0.9228], ["O", "2a", 0.3905, 0, 0.0822], ["O", "2a", 0.5737, 0, 0.2823], ["O", "2a", 0.5774, 0, 0.7135], ["O", "2a", 0.6659, 0, 0.9968], ["O", "2a", 0.7576, 0, 0.5034], ["O", "2a", 0.8461, 0, 0.7876], ["O", "2a", 0.8544, 0, 0.2137]]}}, "values": {"formation_energy_eV_per_atom": -2.476, "energy_above_hull_meV_per_atom": 17, "band_gap_eV": 0.13, "gap_is_direct": false, "least_direct_gap_eV": 0.17, "density_g_per_cm3": 4.99, "volume_Å3_per_atom": 10.4, "magnetic_order": "antiferromagnetic", "kind_of_order_is_decided_in_this_method": true, "net_moment_μB_per_formula_unit": 0.0, "dimensions_of_bonding": 3, "is_polar": false, "nearest_neighbours_Å": {"V–O": 1.9, "Ca–O": 2.3}, "neighbours": {"Ca": "8 O (6 at 2.30 to 2.39 and 2 at 2.79 to 2.81 Å) [1 more O at 3.28 Å]", "V1, V2 and V5": "6 O at 2.02 to 2.21 Å [VO₆ octahedron, angles 84 to 96°]", "V3 and V4": "6 O at 1.90 to 2.25 Å [VO₆ octahedron, uneven bonds, angles 82 to 97°]", "O1 and O2": "3 V at 2.00 to 2.07 Å and 2 Ca at 2.36 to 2.39 Å", "O3 and O4": "6 V at 2.11 to 2.25 Å", "O5 and O6": "5 V at 2.08 to 2.16 Å and 1 Ca at 2.79 to 2.81 Å", "O7": "2 V at 1.90 and 1.97 Å (132° apart) and 2 Ca at 2.30 and 2.31 Å"}, "shortest_distances_of_other_pairs_Å": {"V–V": 2.99, "Ca–Ca": 3.03, "Ca–V": 3.06}, "lowest_mixture_of_other_formulas": [{"formula": "CaV2O4", "space_group": "P2_1/c", "share_of_atoms": 0.538, "formation_energy_eV_per_atom": -2.81, "structure_is_from": "the Materials Project"}, {"formula": "VO", "space_group": "Pmmn", "share_of_atoms": 0.462, "formation_energy_eV_per_atom": -2.125, "structure_is_from": "the Materials Project"}], "energy_above_that_mixture_meV_per_atom": 17}, "notes_on_the_results": {"notes": ["The crystal's structure is within 0.1 Å of space group P2_1/m.", "The crystal's relaxation began in space group Cm with 26 atoms in the primitive cell, and didn't keep that symmetry.", "Through its 8 O, Ca shares faces with 2 Ca, edges with 10 V, and corners with 6 V. Through their 6 O, V1 and V2 each share edges with 2 Ca and 10 V, and corners with 5 V (V–O–V 174 to 180°). Through their 6 O, V3 and V4 each share edges with 3 Ca and 7 V, and corners with 2 Ca and 4 V (V–O–V 132 to 180°). Through its 6 O, V5 shares edges with 12 V, and corners with 2 Ca and 4 V (V–O–V 178 to 179°).", "No other structure of this formula was found to lie lower.", "Occupations of the d shells' natural orbitals, out of 1 for each spin, with U = 1 eV on V: V5, majority 0.97 × 2, 0.85, 0.17, 0.16 and minority 0.15, 0.14, 0.07 × 2, 0.06; V2, majority 0.97, 0.96, 0.89, 0.17, 0.15 and minority 0.15, 0.13, 0.07 × 2, 0.06; V1, majority 0.97 × 2, 0.83, 0.18, 0.16 and minority 0.16, 0.13, 0.07 × 2, 0.06; V4, majority 0.98 × 2, 0.27, 0.22, 0.21 and minority 0.21, 0.19, 0.11, 0.09 × 2. Other sites are left out.", "The electrons with a U may settle in several states, and this is the lowest that a search found in this cell. The orbitals with a U have less symmetry than the starting structure, and the atoms were free to follow.", "The band gap is indirect, from Γ to the zone-boundary point k = (0, 0, 0.5). The least direct gap lies at the zone-boundary point k = (0, 0, 0.5). Here k is in the reciprocal axes of the conventional cell."]}, "run_times": {"relaxation_and_ground_state": ["The learned potential PET-OMat, first guess at the structure, which DFT may not use (26 atoms): 12 s on 4 vCPUs (AMD EPYC).", "r²SCAN+U single point, 54 runs: from 15 s (26 atoms, 96 k-points, light settings) to 5.0 min (52 atoms, 48 k-points, spin-polarised, light settings) on 16 vCPUs (AMD EPYC), summing to 74 min.", "r²SCAN+U search for the lowest filling of the orbitals, 2 runs (26 atoms, 15 k-points, spin-polarised, light settings): 14 to 15 min each on 4 vCPUs (AMD EPYC).", "r²SCAN+U search for the lowest filling of the orbitals (52 atoms, 9 k-points, spin-polarised, light settings): 10 min on 16 vCPUs (AMD EPYC).", "r²SCAN+U relaxation, 13 runs (spin-polarised): from 2.3 min (26 atoms, 375 k-points, 2 steps) to 82 min (52 atoms, 72 k-points, 32 steps) on 16 vCPUs (AMD EPYC), summing to 4.1 h.", "r²SCAN+U relaxation, 4 runs (52 atoms, 192 k-points, spin-polarised, 2 steps): 6.4 to 23 min each on 32 vCPUs (AMD EPYC), summing to 51 min.", "r²SCAN+U single point, with its SCF unconverged, 3 runs (52 atoms, 48 k-points, spin-polarised, light settings): 9.0 to 10 min each on 16 vCPUs (AMD EPYC), summing to 29 min.", "r²SCAN+U single point, 3 runs (52 atoms, 48 k-points, spin-polarised, light settings): 14 to 22 min each on 32 vCPUs (AMD EPYC), summing to 51 min.", "r²SCAN+U single point, 4 runs (52 atoms, 48 k-points, spin-polarised, light settings): 4.0 to 6.8 min each on 16 vCPUs (AMD EPYC), summing to 21 min.", "r²SCAN+U relaxation, unconverged (52 atoms, 72 k-points, spin-polarised, 30 steps): 70 min on 16 vCPUs (AMD EPYC).", "r²SCAN+U single point with band energies, 2 runs (52 atoms, 192 k-points, spin-polarised): 6.4 min (bands at 20 k-points) and 13 min (bands at 166 k-points) on 16 vCPUs (AMD EPYC).", "Together these used 181 vCPU-hours."]}}